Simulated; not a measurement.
{"formula": "WAl5", "space_group": "P6_322", "property": "core-level shift in X-ray photoemission", "of": {"line": "Al 2p", "reference": "aluminium, in space group 225"}, "method": {"name": "r²SCAN without spin–orbit coupling, with a core electron lifted to the Fermi level on one atom in a supercell of 36 atoms, and the valence electrons relaxed (ΔSCF). Our own script subtracts the reference crystal's result", "program": "VASP 6.6.1", "known_error": "In our tests on 43 lines of metals it missed the measured shifts by 0.3 eV on average, and Pd's and Pt's in intermetallics were about 0.6 too high."}, "notes": ["The sites of Al are numbered as the structure lists them, and a value without a site is the mean over its atoms.", "A positive shift is a higher binding energy than the reference's. The initial-state part is from the level's depth in the ground state, and the screening part is positive where the hole is screened less well than in the reference. Satellites, vibrations and surfaces are left out.", "The level's depth is from the crystal's own cell, and the screening part from two runs of the supercell with the same settings, with the hole and without. There the hole's atom is a species of its own, and the others may have softer PAW files.", "The reference was calculated at its measured structure."], "structure": {"cell": {"a": 4.867, "c": 8.837}, "sites": [["W", "2c", "1/3", "2/3", 0.25], ["Al", "2b", 0, 0, 0.25], ["Al", "2d", "1/3", "2/3", 0.75], ["Al", "6g", 0.6625, 0, 0]], "relaxed_in": "r²SCAN", "starting_structure": "a calculated one from the Materials Project"}, "values": {"binding_energy_from_the_fermi_level_eV": 72.59, "binding_energy_shift_eV": -0.11, "initial_state_part_eV": -0.37, "screening_part_eV": 0.26, "binding_energy_from_the_fermi_level_by_site_eV": {"Al1": 72.76, "Al2": 72.42, "Al3": 72.6}, "binding_energy_shift_by_site_eV": {"Al1": 0.06, "Al2": -0.28, "Al3": -0.1}, "initial_state_part_by_site_eV": {"Al1": -0.28, "Al2": -0.54, "Al3": -0.34}, "screening_part_by_site_eV": {"Al1": 0.34, "Al2": 0.26, "Al3": 0.24}, "counted_from": "the Fermi level", "reference_counted_from": "the Fermi level"}, "ground_state": {"method": "r²SCAN", "program": "our DFT code", "energy_above_hull_meV_per_atom": 0, "magnetic_order": "none"}, "run_times": {"this_property": ["VASP, r²SCAN ground state with its core levels, 2 runs: 12 s (1 atom, 23×23×23 k-mesh) and 1.8 min (12 atoms, 600 k-points) on 16 vCPUs.", "VASP, r²SCAN ΔSCF core-level binding energy from a ground state and a core-hole run, 4 runs (4×4×4 k-mesh): from 77 s (27 atoms) to 4.4 min (36 atoms) on 16 vCPUs, summing to 13 min.", "Together these used 4.0 vCPU-hours.", "Its runs, timed or not, include those on its reference."]}}